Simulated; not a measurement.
{"formula": "In2Se3", "space_group": "Imm2", "property": "point defect", "of": {"defect": "In vacancy"}, "method": {"name": "r²SCAN+rVV10 supercell at one k-point, searched from several starting structures in PBEsol, corrected for its size, and set against HSE06's band edges", "program": "VASP 6.6.1, with our DFT code for the band edges and the permittivity, and pydefect 0.10.1 for the correction"}, "notes": ["Charges from +1 to −3 were calculated, in a supercell of 50 atoms whose images lie 12.3 Å apart. There, at one mean-value k-point, away from Γ, VASP relaxed 28 defect structures with PBEsol, and then, with r²SCAN+rVV10, the best at each charge that the defect held. A relaxation stops, often at its first step in the second functional, once it is predicted to gain under 4 meV more in the first or 8 meV in the second, and that gain is counted. One that runs out of steps may have up to 50 meV left. The size correction (after Kumagai and Oba) uses a static permittivity of 9.5 to 16.2 by axis."], "caution": "Some of these results are doubtful; see the notes after them.", "values": {"host_band_gap_eV": 1.13, "stable_charges": null, "transition_levels": [{"charges": "0/-1", "above_valence_band_eV": null, "below_conduction_band_eV": null}], "formation_energy_with_fermi_level_at_valence_band_top_eV": {"0": null, "-1": 1.96, "-2": 3.13, "-3": 4.44}, "formation_energy_with_fermi_level_in_mid_gap_eV": 1.39, "growth_for_these_energies": {"favours_the_defect": "most", "chemical_potentials_from_elements_at_0_K_eV": {"In": -1.65}, "in_equilibrium_with": ["elemental Se"]}, "opposite_growth": {"chemical_potentials_from_elements_at_0_K_eV": {"In": -0.8}, "in_equilibrium_with": ["solid In₁₁Se₁₆ (structure by analogy)"], "adds_to_formation_energy_eV": 0.85}}, "structure": {"cell": {"a": 4.084, "b": 12.31, "c": 5.777}, "sites": [["In", "4d", 0, 0.1584, 0], ["Se", "2a", 0, 0, 0.2767], ["Se", "4d", 0, 0.3473, 0.2102]], "relaxed_in": "r²SCAN+rVV10", "starting_structure": "a guess, made by putting other elements into another crystal's structure, and relaxing or resizing it with learned potentials"}, "ground_state": {"method": "r²SCAN+rVV10", "program": "our DFT code", "energy_above_hull_meV_per_atom": 14, "magnetic_order": "none"}, "notes_on_the_results": {"notes": ["Aligned by the mean electrostatic potential, HSE06's valence-band top lies 0.32 eV below r²SCAN+rVV10's, and its conduction-band bottom 0.19 eV above r²SCAN+rVV10's, whose gap is 0.62 eV with the supercell's settings. Unless it is said below, a deep level stays put while those edges move, so its depth changes by that edge's shift.", "The level (0/−1) isn't settled: at a charge of 0, its hole might trap itself in so polar a crystal, and no distortion that would trap it was calculated.", "At a charge of −1, one Se atom nearby moves 1.0 Å, and then has 1 Se at 2.41 Å and 1 In at 2.60 Å, while one other Se atom moves 0.7 Å towards the site. At a charge of +1, one Se atom nearby moves 1.0 Å, and then has 1 Se at 2.40 Å and 1 In at 2.60 Å, while 4 other Se atoms move 0.6 to 0.9 Å, and 4 atoms have between them formed 2 Se–Se bonds of 2.40 to 2.45 Å.", "At a charge of −3 it or the atoms near it can rearrange, but the best such structure that was found misses being stable by 0.21 eV where it comes nearest: its 4 nearest Se (at first 2.52 to 2.64 Å away) move by up to 0.1 Å outwards and 0.3 Å inwards.", "At a charge of +1 at least one starting structure didn't settle, or rearranged the whole cell, and is left out. At a charge of −1 or above, the vacancy's holes can bond the anions around it in many ways. So further starting structures brought those anions together, or moved one towards the empty site. The most promising new structures, if any, were also relaxed in r²SCAN+rVV10, and count where it finds them clearly lower. A still lower one isn't ruled out.", "These further numbers aren't settled. By r²SCAN+rVV10's own states, at +1, −1, −2 and −3, (+1/−1) lies 0.16 eV above the valence-band top. With a calculated band mass of 0.95 free-electron masses, a hydrogen-like model would bind the hole at a charge of 0 by roughly 0.1 eV.", "The energy at a charge of +1 turns on whether one of its orbitals shifts with a band edge from r²SCAN to HSE06, so neither that nor its levels are settled. Whether a charge more positive than 0 is stable isn't known, since that turns on an energy that this method can't give.", "These numbers aren't settled, and are only for information. The charges that came out stable are +1 and −1. With the Fermi level at the valence-band top, the formation energy came out at 1.64 eV at a charge of +1 and 1.86 eV or less at 0. A bound isn't a run's energy, but that of the next charge with a weakly bound carrier added. Counted from the valence-band top, the runs put the level (+1/−1) at 0.16 eV.", "The size correction reaches 2.0 eV, so the energy at a charge of −3 is less sure. Only the nearest neighbours are listed, so longer bonds may be left out.", "The remaining notes are on the crystal's structure and ground state.", "The crystal lies 14 meV per atom above another structure of this formula, one built by analogy with a form of In₂S₃, in space group I4_1/amd.", "Another structure of this formula, a measured one (COD 2106380) in space group P6_1, lies 10 meV per atom below the crystal.", "At its size, the gap in r²SCAN+rVV10 is typically 20 to 40% too narrow, by our tests, and can be under half the real one."], "on_the_method": {"known_error": "This sort of defect wasn't checked systematically, but donors' levels deeper than 0.1 eV were 0.4 eV from measured ones on average, and anion vacancies' 0.6 eV; formation energies were 0.5 eV off for Schottky and Frenkel pairs, nearly all in halides, and a like calculation of neutral oxygen vacancies was 0.8 eV off."}}, "run_times": {"this_property": ["Our DFT code, r²SCAN single point, 2 runs (5 atoms): 4 s (64 k-points) and 12 s (243 k-points) on 4 vCPUs.", "Our DFT code, r²SCAN single point with band energies, 2 runs (5 atoms, 144 k-points): 8 s (bands at 8 k-points) and 21 s (bands at 163 k-points) on 4 vCPUs.", "Our DFT code, HSE06 single point with band energies (5 atoms, 135 k-points, bands at 1 k-point): 65 s on 16 vCPUs (Intel Xeon).", "Our DFT code, r²SCAN single point with band energies (5 atoms, 135 k-points, bands at 4 k-points): 9 s on 4 vCPUs (Intel Xeon).", "Our DFT code, r²SCAN DFPT Γ-point phonons, permittivity and Born charges with their ground state (5 atoms, 243 k-points, further k-points of its own for the field's response): 67 s on 16 vCPUs (Intel Xeon).", "pydefect, finite-size charge corrections, 32 runs: 2 to 3 s each on 4 vCPUs (AMD EPYC), summing to 85 s.", "Its runs, timed or not, include those on the perfect crystal, and any on an element, but not those behind its hull of competing phases."]}}